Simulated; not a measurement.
{"material": "amorphous Ga₂O₃", "defect": "Zr in place of Ga", "method": "These results are calculated by density functional theory, in the hybrid HSE06 unless a key names another functional. The film is modelled by 6 periodic cells, with no surface, which were chosen from 8 for a low energy and a wide gap. First the learned potential PET-MAD-S 1.6 quenched them from the melt at about 50 K/ps, with springs to keep hot anions from pairing. r²SCAN then aged each by keeping whichever of over 100 local disturbances lowered it, and r²SCAN+rVV10 relaxed it to zero stress. Plain r²SCAN then relaxed its atoms once more. Each site is a random Ga atom of a cell. The film only relaxes about the defect, and isn't melted or annealed with it, so an impurity that was there during growth may be bonded otherwise. Our plane-wave PAW DFT code relaxed each charge at fixed volume and spin, first in r²SCAN (500 eV) from distorted starts and from the neighbouring charges' structures, and then in HSE06 (450 eV) from the best of those, at the k-point (¼, ¼, ¼), with Γ too for the band edges. Spin–orbit coupling and zero-point motion are left out. Charged cells have Kumagai and Oba's correction, and vertical levels that of Gake et al., both in our own code, with the film's dielectric constants from perturbation theory in r²SCAN, at Γ in one to three of its cells.", "known_error": "In our tests, mostly on vacancies, H and main-group guests in oxides and nitrides, a site's thermodynamic level in HSE06 moved by 0.05 eV in VASP at the same structures (root mean square), by 0.2 in a cell four times as large, and by 0.2 with 60% more starts, which moved a mean of six sites by 0.1. Most hardly moved, and a few by 1 eV or more. Those starts moved HSE06's vertical levels by 0.4 eV, and formation energies in both HSE06 and r²SCAN by 0.2, apart from two sites in Si₃N₄. Where we compared them, HSE06's gaps of such cells lay from about 1.5 eV under measured ones (SiO₂ and AlN) to about 1 over (Nb₂O₅), so whether a level near an edge is in a real film's gap isn't settled.", "check_against_measurements": "In HSE06, eleven vertical levels in amorphous oxides were 0.9 eV from measured absorption, photoemission and detrapping energies (root mean square), which misses our bar of 0.6, though an absorption also has the attraction that these leave out. The error in a change was 1.2 eV, against 2.1 for predicting none. HSE06's thermodynamic levels in two silicate glasses failed against redox potentials in melts: under 80% of pairs were in order, and changes were worse than predicting none. A melt compensates each charge and these cells don't, and the errors follow the defect's charge, by about 1 eV for each unit.", "definitions": "A level is the Fermi level at which two relaxed charges are equal in energy, whatever barrier lies between them. A vertical level keeps the atoms of its first charge, and has no attraction between electron and hole. Each method's edges are its own highest filled and lowest empty levels of the same cell with nothing added. They can be tail states, and they and the film's own traps can lie on the miscoordinated atoms that a fast quench leaves. U is the level at which a charge gains an electron less that at which it loses one. It is given only at sites where every carrier is on or beside the defect, and the spin on the Zr changes in both steps with no bond between anions made or broken, so its mean needn't be the difference of the mean levels. A carrier counts as spread if under about half of it lies in a sphere of 15 atoms' volume. So small a cell can't hold a shallow, hydrogen-like state. A state with no unpaired electron is spin-restricted. Each method has its own state of each charge, which is the lowest that it found, except that one with a spread carrier has to be 0.7 eV lower to count, and one with a carrier trapped elsewhere 0.5 eV. Charges that weren't tried can be lower, as the film itself can trap further carriers. A bond is any contact within 0.45 Å of the covalent radii's sum that no third atom bridges at over 80°. Formation energies have the Fermi level at the method's own valence edge, and exchange atoms with ω-Zr and α-Ga. They leave out what the glass itself gained, where undoing the defect shows a gain. If the Zr held all the change, its formal valence would be the charge plus 3. An atom's spin or share is that in its Voronoi cell.", "charges_tried": ["+1", "0", "−1"], "site": "5 of 6", "place_angstrom": [3.73, 9.44, 6.24], "bonds_of_the_Ga_that_was_there_in_r2scan": "O at 1.80, O at 1.84, O at 1.84, O at 1.90 Å", "the_host_cells_atoms_by_number_of_bonds_in_r2scan": {"Ga": {"4": 17, "5": 22, "6": 3}, "O": {"2": 1, "3": 54, "4": 8}}, "structure_before_relaxing_made_from_the_r2scan_host": {"lattice_angstrom": [[10.882, 0.037, -0.084], [0.038, 10.499, -0.013], [-0.081, -0.012, 10.532]], "positions_angstrom": {"Ga1": [6.39, 2.27, 8.42], "Ga2": [7.03, 3.82, 4.78], "Ga3": [2.25, 4.35, 4.91], "Ga4": [0.13, 8.71, 8.74], "Ga5": [3.5, 2.39, 10.21], "Ga6": [4.71, 9.32, 2.86], "Ga7": [4.74, 5.57, 3.38], "Ga8": [6.81, 8.85, 5.44], "Ga9": [7.49, 9.39, 2.06], "Ga10": [9.65, 9.71, 4.56], "Ga11": [5.75, 0.45, 0.28], "Ga12": [3.3, 2.16, 6.96], "Ga13": [8.71, 1.4, 6.09], "Ga14": [9.72, 4.22, 1.78], "Ga15": [6.18, 3.78, 1.15], "Ga16": [8.01, 6.52, 3.33], "Ga17": [10.08, 4.19, 5.67], "Ga18": [5.25, 7.58, 8.38], "Ga19": [0.63, 6.13, 3.08], "Ga20": [4.33, 2.37, 3.46], "Ga21": [3.18, 7.29, 1.44], "Ga22": [5.77, 1.2, 5.47], "Ga23": [9.52, 2.74, 8.77], "Ga24": [3.07, 5.84, 9.56], "Ga25": [6.02, 7.25, 0.77], "Ga26": [4.87, 4.76, 6.8], "Ga27": [2.9, 10.19, 8.76], "Ga28": [0.58, 1.2, -0.06], "Ga29": [8.49, 0.08, 9.2], "Ga30": [8.65, 1.69, 1.49], "Ga31": [2.4, 0.4, 1.94], "Ga32": [0.32, 1.85, 3.88], "Ga33": [8.45, 7.88, 9.49], "Ga34": [7.88, 5.08, 9.71], "Ga35": [0.38, 5.89, -0.16], "Ga36": [10.35, 8.97, 1.28], "Ga37": [7.83, 6.4, 6.58], "Ga38": [0.29, 7.05, 6.09], "Ga39": [1.63, 9.01, 3.83], "Ga40": [1.24, 3.59, 8.26], "Ga41": [2.48, 4.13, 1.76], "O42": [3.3, 8.77, 4.62], "O43": [4.2, 0.75, 2.54], "O44": [6.68, 0.57, 9.2], "O45": [1.09, 10.23, 9.18], "O46": [3.31, 4.25, 0.1], "O47": [1.93, 6.86, 0.17], "O48": [5.47, 10.03, 6.07], "O49": [6.59, 7.87, 9.62], "O50": [7.78, 3.4, 8.97], "O51": [6.71, 4.86, 6.34], "O52": [6.95, 1.89, 6.66], "O53": [4.81, 3.92, 2.36], "O54": [4.06, 1.87, 5.28], "O55": [8.02, 7.46, 4.92], "O56": [10.19, 2.4, 2.28], "O57": [9.59, 5.05, 0.06], "O58": [0.23, 2.86, 9.76], "O59": [0.67, 10.34, 1.18], "O60": [6.36, 7.61, 6.83], "O61": [7.96, 3.42, 1.56], "O62": [9.43, 1.32, -0.16], "O63": [10.18, 0.94, 4.99], "O64": [4.86, 3.08, 7.71], "O65": [0.5, 3.53, 4.64], "O66": [2.97, 9.03, 2.12], "O67": [3.84, 8.72, 7.99], "O68": [7.64, 7.46, 1.82], "O69": [0.21, 8.63, 5.06], "O70": [11.5, 7.93, 2.47], "O71": [10.33, 7.66, 10.18], "O72": [4.34, 5.92, 8.11], "O73": [3.88, 0.43, 10.1], "O74": [8.68, 3.15, 5.12], "O75": [9.2, 9.07, 8.25], "O76": [1.01, 7.71, 7.57], "O77": [4.12, 4.98, 5.07], "O78": [0.69, 4.83, 1.65], "O79": [2.37, 3.75, 6.66], "O80": [9.24, 1.18, 7.84], "O81": [6.21, 2.33, 4.04], "O82": [9.22, -0.9, 2.78], "O83": [6.7, 5.23, 3.6], "O84": [2.81, 5.82, 2.65], "O85": [6.5, 5.37, 0.25], "O86": [10.45, 3.56, 7.34], "O87": [1.27, 6.02, 4.84], "O88": [5.7, 9.27, 1.15], "O89": [4.94, 7.18, 2.47], "O90": [2.6, 3.2, 3.38], "O91": [2.5, 2.25, 8.68], "O92": [1.51, 0.41, 3.61], "O93": [8.66, 9.34, 0.27], "O94": [6.35, 9.35, 3.68], "O95": [9.68, 5.94, 6.08], "O96": [2.8, 0.35, 7.02], "O97": [7.14, 0.73, 1.64], "O98": [4.34, 7.11, -0.1], "O99": [8.36, 6.29, 8.43], "O100": [9.62, 5.59, 3.08], "O101": [5.41, 2.44, 10.53], "O102": [2.17, 1.97, 0.94], "O103": [1.34, 5.28, 8.9], "O104": [8.18, 10.11, 5.59], "Zr105": [3.73, 9.44, 6.24]}}, "gap_in_hse06_ev": 3.75, "gap_in_r2scan_ev": 2.52, "levels": [{"charges": "+1/0", "above_valence_edge_in_hse06_ev": null, "below_conduction_edge_in_hse06_ev": null, "notes_on_hse06": ["Here there is no value, as a carrier is spread over the cell at charge 0."]}, {"charges": "0/−1", "above_valence_edge_in_hse06_ev": null, "below_conduction_edge_in_hse06_ev": null, "notes_on_hse06": ["Here there is no value, as a carrier is spread over the cell at charge 0."]}, {"charges": "+1/−1", "above_valence_edge_in_hse06_ev": 4.27, "below_conduction_edge_in_hse06_ev": -0.51, "above_valence_edge_in_r2scan_ev": 3.25, "notes_on_hse06": ["Here it lies above the conduction edge, so charge −1 is at best metastable."]}], "vertical_levels": [{"from_charge": "−1", "to_charge": "0", "above_valence_edge_in_hse06_ev": 1.51, "below_conduction_edge_in_hse06_ev": 2.24}], "states_in_hse06": [{"charge": "+1", "unpaired_electrons": 0, "lowest_of_the_charges_tried_at_fermi_levels": "throughout the gap", "formation_energy_in_r2scan_ev": -5.36, "correction_included_in_hse06_ev": 0.27, "bonds_of_the_added_Zr": "O at 1.91, O at 2.01, O at 2.04, O at 2.06, O at 2.15 Å", "unpaired_electrons_tried_in_either_method": [0], "starts": {"HSE06": 1, "r²SCAN": 6}, "largest_force_ev_per_angstrom": 0.018, "relaxed_positions_of_atoms_that_moved_over_0.15_angstrom": {"Ga6": [4.88, 9.49, 2.7], "Ga8": [6.66, 8.84, 5.35], "Ga9": [7.57, 9.35, 1.91], "Ga10": [9.48, 9.68, 4.53], "Ga18": [5.12, 7.55, 8.63], "Ga22": [5.63, 1.27, 5.47], "Ga27": [2.87, 10.3, 8.88], "Ga37": [7.97, 6.21, 6.54], "Ga39": [1.45, 8.97, 3.84], "O42": [2.74, 8.34, 4.93], "O48": [5.16, 10.05, 5.37], "O52": [6.84, 1.76, 6.7], "O54": [3.98, 2.06, 5.29], "O55": [7.81, 7.35, 5.06], "O60": [5.62, 7.95, 6.74], "O63": [10.03, 0.89, 4.94], "O65": [0.52, 3.37, 4.71], "O66": [3.09, 9.04, 2.27], "O67": [3.64, 8.67, 8.43], "O69": [-0.04, 8.51, 4.97], "O76": [1.06, 7.81, 7.47], "O94": [6.48, 9.17, 3.5], "O96": [3.15, 0.32, 7.12], "O104": [8.04, 10.05, 5.59], "Zr105": [3.78, 9.0, 6.39]}}, {"charge": "0", "unpaired_electrons": 1, "carriers": "some spread over the cell", "bonds_of_the_added_Zr": "O at 1.91, O at 2.01, O at 2.04, O at 2.07, O at 2.14 Å", "atoms_with_most_spin": [{"atom": "Ga37", "spin": 0.04, "from_the_added_atom_angstrom": 5.0, "bonds": "O at 1.85, O at 1.88, O at 1.88, O at 1.88 Å"}], "unpaired_electrons_tried_in_either_method": [1], "starts": {"HSE06": 2, "r²SCAN": 12}, "largest_force_ev_per_angstrom": 0.02, "relaxed_positions_of_atoms_that_moved_over_0.15_angstrom": {"Ga6": [4.88, 9.48, 2.7], "Ga8": [6.67, 8.84, 5.35], "Ga9": [7.58, 9.36, 1.92], "Ga10": [9.49, 9.68, 4.53], "Ga18": [5.13, 7.56, 8.62], "Ga22": [5.65, 1.28, 5.47], "Ga27": [2.87, 10.31, 8.88], "Ga37": [7.98, 6.23, 6.54], "Ga39": [1.46, 8.98, 3.84], "O42": [2.76, 8.35, 4.91], "O48": [5.17, 10.06, 5.39], "O52": [6.85, 1.77, 6.7], "O54": [3.99, 2.07, 5.29], "O55": [7.83, 7.37, 5.05], "O60": [5.61, 7.95, 6.73], "O65": [0.53, 3.38, 4.71], "O66": [3.08, 9.05, 2.26], "O67": [3.65, 8.68, 8.43], "O69": [-0.02, 8.52, 4.98], "O76": [1.09, 7.83, 7.46], "O94": [6.49, 9.19, 3.5], "O96": [3.13, 0.33, 7.11], "Zr105": [3.78, 9.01, 6.39]}}, {"charge": "−1", "unpaired_electrons": 0, "carriers": "on or beside the defect", "formation_energy_in_r2scan_ev": 1.14, "correction_included_in_hse06_ev": -0.05, "bonds_of_the_added_Zr": "O at 1.92, O at 2.06, O at 2.18, O at 2.21, O at 2.34, O at 2.56, Ga at 2.87 Å", "other_minima": [{"uncorrected_energy_over_this_in_hse06_ev": 0.12, "unpaired_electrons": 0}, {"uncorrected_energy_over_this_in_hse06_ev": 0.67, "unpaired_electrons": 2, "carriers": "some away from the defect"}], "unpaired_electrons_tried_in_either_method": [0, 2], "starts": {"HSE06": 3, "r²SCAN": 16}, "largest_force_ev_per_angstrom": 0.044, "relaxed_positions_of_atoms_that_moved_over_0.15_angstrom": {"Ga2": [6.95, 3.75, 4.99], "Ga4": [0.16, 8.79, 8.57], "Ga6": [4.83, 9.6, 2.53], "Ga7": [4.97, 5.5, 3.49], "Ga8": [6.85, 8.84, 5.12], "Ga9": [7.56, 9.33, 1.82], "Ga10": [9.47, 9.66, 4.42], "Ga11": [5.78, 0.58, 0.19], "Ga12": [3.41, 2.07, 7.06], "Ga15": [6.26, 3.6, 1.2], "Ga16": [8.2, 6.53, 3.38], "Ga18": [5.34, 8.49, 9.23], "Ga22": [5.69, 1.06, 5.51], "Ga23": [9.57, 2.92, 8.61], "Ga24": [2.87, 6.71, 9.15], "Ga25": [6.12, 6.9, 0.85], "Ga26": [4.55, 4.84, 6.87], "Ga27": [2.74, 10.28, 8.89], "Ga30": [8.75, 1.51, 1.62], "Ga33": [8.6, 7.88, 9.44], "Ga37": [7.57, 6.25, 6.66], "Ga38": [-0.13, 7.06, 5.92], "Ga39": [1.58, 8.99, 4.01], "Ga40": [1.34, 3.74, 8.28], "O42": [2.88, 8.39, 5.15], "O45": [0.88, 10.45, 8.98], "O46": [3.36, 4.18, 0.24], "O47": [1.94, 7.09, 0.24], "O48": [5.31, 9.81, 5.67], "O49": [6.84, 7.51, 9.79], "O51": [6.47, 4.75, 6.51], "O53": [4.98, 3.91, 2.48], "O55": [8.44, 7.98, 4.48], "O59": [0.82, 10.24, 1.01], "O60": [6.31, 7.53, 6.29], "O61": [8.03, 3.29, 1.61], "O64": [4.79, 3.18, 7.85], "O65": [0.55, 3.36, 4.79], "O66": [3.1, 8.99, 2.32], "O67": [2.63, 8.47, 8.37], "O69": [0.08, 8.71, 5.12], "O72": [3.99, 6.43, 7.61], "O73": [3.77, 0.47, 10.24], "O76": [0.3, 7.32, 7.6], "O79": [2.54, 3.84, 6.71], "O80": [9.23, 1.33, 7.8], "O82": [9.27, -0.55, 2.57], "O83": [6.85, 5.32, 3.9], "O84": [2.64, 5.9, 2.7], "O85": [6.54, 5.16, 0.28], "O86": [10.53, 3.87, 7.32], "O87": [0.97, 5.89, 4.88], "O88": [5.71, 9.3, 0.85], "O89": [4.98, 6.94, 2.37], "O94": [6.37, 9.27, 3.36], "O95": [9.24, 5.91, 5.74], "O96": [3.45, 0.16, 7.28], "O103": [1.49, 5.39, 9.01], "O104": [7.97, 10.31, 5.39], "Zr105": [4.01, 8.58, 6.7]}}]}